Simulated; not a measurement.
{"film": "amorphous Ga–Zn oxide (Ga:Zn = 5:1)", "defect": "one added H", "method": "Plane-wave PAW DFT in VASP 6.6.1, with the potentials In_d, Ga_d_GW, Zn, O and H, at 450 eV, in a periodic amorphous cell of about 72 metal atoms, made self-consistent at the one k-point (¼, ¼, ¼). Each run begins with a rough one in PBEsol, which in a charged cell gives a BRMIX warning, as it starts from neutral atoms. Every run is a single point at a structure that r²SCAN relaxed in our DFT code, in a cell that a learned potential had quenched. A defect's structure is a minimum from a search about one site. It needn't be the lowest there, nor its charge the stable one. The cell has one defect for about 100 O, and a uniform background cancels any charge. Its O are matched to the perfect film's by the least movement, which also names any vacant site, and a distance from the defect is from the nearest of that site and its H. r²SCAN and LAK are meta-GGAs, and HSE06 is a screened hybrid. A shift is a core electron's binding energy, as XPS sees it, less its element's mean in the perfect cell. An initial-state shift has no hole, and is that of the depth of r²SCAN's 1s level, for the metals too. A shift with the hole comes from the cost in total energy of taking an electron from one atom's O 1s, In 3d, Ga 2p or Zn 2p shell and out of the cell, while the valence electrons relax, without spin, and the atoms and the other core electrons are held. That cost less the 1s level's depth is set against its mean over eight O, or two atoms of that metal, drawn at random from the perfect cell, and the difference is added to the initial-state shift. A defect's cell is aligned with the perfect one on the levels of the half of the atoms that lie furthest from the defect. The atoms described are any hydroxyl's O, the nearest metal to any H on metal and, where electrons are trapped, the nearby metal or pair of metals whose spheres gain most s electrons in r²SCAN. Beside an H, those must also match the metals that hold the electrons in our DFT code. If that leaves no O or no metal, the most changed one is added, which is that within 4 Å whose 1s level the defect moves most, up or down. In, Ga and Zn count as bonded to O within 2.65, 2.35 and 2.5 Å, and to H within 2.45, 2.2 and 2.25, and H to O within 1.3.", "film's_making": "The film is modelled by 8 cubic, periodic and stoichiometric cells of 174 atoms, with no surface and no hydrogen of their own. A learned potential cooled each from a melt, at 10 K/ps from 1,900 to 700 K, at no pressure. r²SCAN relaxed the cells to zero pressure, though a cube keeps a shear stress of about 1 GPa, and aged them: it put a vacancy (neutral, and +2) or a proton at each O, or a hydride beside each metal atom, relaxed, undid that and relaxed again, and kept any form that was over 0.04 eV lower with no O–O or metal–metal bond. A wider search can still find lower ones. A sputtered or ALD film isn't made so, and its structure may differ.", "known_errors": "An initial-state shift can have the wrong sign beside a defect: in our first 450 or so defects, r²SCAN's hole added 0.4 to 1.0 eV at a hydroxyl, and took 0.3 to 1.0 eV from a metal with trapped electrons, 0.2 ± 0.1 from a hydride's metal and 0.1 ± 0.2 from an O beside a vacancy. Beside a charged defect that was alone, with no free carriers, the shifts would be roughly 0.2 eV higher for each positive charge and lower for each negative one, which can be 100% of them, and that isn't added. The few drawn atoms leave the zero of the shifts with a hole unsure by about 0.04 eV, or 8% of a shift of 0.5 eV. In five defects' cells, a cutoff of 600 eV or four k-points moved r²SCAN's shifts by at most 0.01 eV, or 2% of their mean size. Between gases, such shifts were within about 5% of those of PySCF with all electrons, though each metal had only two or three gases. No larger cell was tried, and no second code has repeated a film.", "lab_check": "Against hydroxyls' measured O 1s shifts in eight crystalline hydroxides and oxyhydroxides, r²SCAN's were 14% (0.16 eV) off on average, mostly too small, which passes our bar of 25%. LAK's and HSE06's were 12% off. In amorphous InGaZnO₄, ZnGa₂O₄ and ZnAl₂O₄, seven separations of O 1s from a metal's line, less the same in that metal's own oxide, were 92% (0.23 eV) off in r²SCAN, which misses that bar, though the sources themselves scatter by 0.1 to 0.3 eV. The shifts of metal–metal bonds in GaSe and InSe had the right sign and were 33% too small, but are too few for a test. No shift at a vacancy or a hydride was checked.", "series": "XPS shifts: added H atoms in amorphous Ga–Zn oxide (Ga:Zn = 5:1)", "cell": {"name": "cell 2, site 115", "atoms_with_no_defect": "Ga60 Zn12 O102", "side_Å": 12.89, "film's_density_g/cm³": 5.2}, "charge": "−1", "hydrogen_is": "H on metal", "atoms_within_4_Å_of_the_defect_or_described_below,_by_their_numbers_in_this_cell,_xyz_in_Å": "H 174: 0.00 0.00 0.00; Ga 21: -0.59 -0.61 1.28; Ga 19: -0.24 1.00 -1.49; O 164: -1.56 1.79 -0.37; O 101: -0.14 -2.44 -0.51; O 106: 1.18 -0.18 -2.20; O 115: 1.34 2.02 -0.67; O 156: 0.90 -1.47 1.99; O 147: -1.68 -0.28 -2.11; O 135: -0.97 0.72 2.53; Ga 13: 0.80 -2.02 -2.04; O 152: -1.89 -1.98 1.23; O 162: 3.02 -0.32 0.31; Ga 48: 2.82 0.96 -0.93; Ga 58: 1.39 -2.81 0.66; Zn 71: -2.51 -1.77 -1.20; Ga 40: 1.40 3.08 0.83; O 83: 1.86 1.97 2.29; O 92: -0.52 2.33 -2.81; O 72: -0.24 3.30 1.64; Ga 25: 0.22 2.10 3.14; O 127: 2.23 -2.90 -1.11; Ga 18: -3.38 1.64 -0.72; Ga 38: -1.55 3.56 0.32", "about_this_form": ["This form came from a search for H on metal, which usually isn't the lowest at this charge: in r²SCAN a hydroxyl beside a metal–metal bond is often lower."], "atoms": [{"line": "O 1s of atom 164", "is": "the most changed O within 4 Å", "neighbours_(and_how_many_O_each_metal_has)": "Ga at 1.86 Å (4 O), Ga at 1.90 Å (5 O), Ga at 1.90 Å (5 O)", "from_the_defect_Å": 2.41, "in_the_perfect_film": "Ga at 1.89 Å (4 O), Ga at 2.08 Å (5 O), Ga at 2.09 Å (5 O), Ga at 2.11 Å (5 O)", "moved_from_there_Å": 0.74, "initial-state_shift_in_r²SCAN_eV": -0.58, "of_which_the_change_from_the_perfect_film_eV": -0.85, "shift_with_the_hole_eV": {"r²SCAN": -0.59, "LAK": -0.61, "HSE06": -0.6}}, {"line": "Ga 2p of atom 21", "is": "the nearest metal to an H on metal", "neighbours": "O at 1.85, 1.87 and 1.89 Å; H at 1.54 Å; nearest metal Ga at 3.02 Å", "from_the_defect_Å": 1.54, "in_the_perfect_film": "O at 1.89, 1.92, 1.93, 1.95 and 2.09 Å; nearest metal Ga at 2.93 Å", "moved_from_there_Å": 0.3, "initial-state_shift_in_r²SCAN_eV": -0.04, "of_which_the_change_from_the_perfect_film_eV": -0.23, "shift_with_the_hole_eV": {"r²SCAN": -0.23, "LAK": -0.21, "HSE06": -0.26}}], "other_atoms_within_4_Å": {"columns": "the atom (and its neighbours), its distance from the defect in Å, its initial-state shift in r²SCAN, and the change in that from the perfect film, in eV", "rows": ["Ga 19 (5 O and 1 H, was 4 O) 1.81 -0.20 -0.33", "O 101 (Ga3) 2.50 -0.88 -0.45", "O 106 (Ga2Zn) 2.50 0.06 0.26", "O 115 (Ga3) 2.52 -0.15 -0.42", "O 156 (Ga3) 2.63 -0.14 -0.02", "O 147 (Ga2Zn) 2.71 -0.19 -0.09", "O 135 (Ga3) 2.81 -0.25 0.02", "Ga 13 (4 O) 2.98 -0.05 -0.23", "O 152 (Ga3, was Ga2Zn) 3.00 0.11 0.07", "O 162 (Ga2Zn) 3.06 -0.45 -0.34", "Ga 48 (4 O) 3.12 -0.09 -0.07", "Ga 58 (5 O) 3.20 -0.37 -0.20", "Zn 71 (3 O, was 4 O) 3.30 -0.08 0.06", "Ga 40 (4 O) 3.48 -0.26 -0.45", "O 83 (Ga2Zn) 3.55 -0.51 -0.30", "O 92 (Ga3) 3.68 -0.33 -0.30", "O 72 (Ga4) 3.70 -0.47 -0.35", "Ga 25 (5 O) 3.78 -0.29 -0.09", "O 127 (Ga3) 3.82 -0.16 -0.25", "Ga 18 (4 O, was 5 O) 3.82 -0.22 -0.31", "Ga 38 (5 O) 3.90 -0.44 -0.50"]}, "initial-state_shifts_in_r²SCAN_of_the_cell's_102_O": {"mean_change_from_the_perfect_film_of_the_13_within_4_Å_eV": -0.23, "greatest_eV": {"here": 0.74, "at_the_same_sites_in_the_perfect_film": 0.72}, "number_over_+0.8_eV": {"here": 0, "at_the_same_sites_in_the_perfect_film": 0}}, "rough_addition_to_the_shifts_beside_the_defect_if_it_were_alone,_with_no_background_or_free_carriers,_as_a_point_charge_in_the_film's_calculated_static_permittivity_eV": -0.23, "mean_seconds_for_one_hole_on_16_vCPUs,_with_the_last_two_starting_from_r²SCAN's_orbitals": {"the start in PBEsol": 288, "r²SCAN": 361, "LAK": 333, "HSE06": 3556}, "run_times": ["r²SCAN ground state, with core levels and field gradients, in VASP, 2 runs (174 to 175 atoms): 493 to 775 s each on 16 vCPUs (AMD EPYC, Intel Xeon).", "single points with a core hole in r²SCAN, then LAK, then HSE06, in VASP, 2 runs (175 atoms): 4,025 to 5,056 s each on 16 vCPUs (AMD EPYC).", "LAK ground state, with core levels and field gradients, in VASP (175 atoms): 953 s on 16 vCPUs (AMD EPYC).", "HSE06 ground state, with core levels and field gradients, in VASP (175 atoms): 3,285 s on 16 vCPUs (AMD EPYC)."]}